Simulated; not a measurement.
{"material": "amorphous Hf₆₂Ta₂₈Bi₁₀ oxide", "family": "optical oxide films and glasses", "design": {"base": "Hf", "second": "Ta", "second_percent": 28, "third": "Bi", "third_percent": 10, "fourth": null, "fourth_percent": 0}, "nominal_atomic_percent": {"Bi": 3.24, "Hf": 20.06, "O": 67.64, "Ta": 9.06}, "method": "One cell of this glass, which learned potentials quenched from the melt and DFT then relaxed. One cell's values scatter about the glass's. Springs kept the hot anions from pairing. So fast a quench leaves more disorder than a real glass has, and the composition may really crystallise or unmix. VASP then calculated the cells in r²SCAN+rVV10 at one k-point, without spin. A cell counts as relaxed if no force is over 0.15 eV/Å. A learned potential proposes how the ions follow a strain or a field, and directions in which it slides are pinned. That can leave one cell's modulus a fifth too high. The moduli are Voigt's averages, an upper bound. Neighbours are counted within 1.32 times the cation's usual distance to its three nearest anions, and their means are over the cations. The mean bond length averages each kind of bond's median. The formation energy is from the elements' crystals and molecules, whose runs had their own cutoff and k-meshes, with no correction. The electrons' responses are plain r²SCAN's. The spectrum is of independent electrons on a finer mesh, with the empty bands raised by HSE06's shift. Tauc's line is fitted where α is 30,000 to 200,000 per cm, and no gap is given where it ends well below the cells' lowest transitions. The index is at 633 nm, from ε∞ in a finite field, with that spectrum's dispersion.", "check_against_measurements": {"summary": "Against measurements on dense films and bulk glasses of oxides and oxynitrides, this method's mean error, and its root-mean-square error in a change, were: density 1% low and 5% (45 cases); Young's modulus 18% low and 21% (29 cases); index 1% high and 3% (34 cases); dielectric constant κ 3% low and 37% (76 cases); Tauc gap 13% low and 23% (31 cases, and 1 with no value). Over amorphous materials of all sorts, they were 1% high and 2% for 50 bond lengths, and 1% high and 13% for 53 coordination numbers. No formation energy or thermal conductivity was compared.", "properties": {"density": {"bar": "met", "least_change_taken_as_resolved": "12%"}, "Young's modulus": {"bar": "missed, with an error in a change of 21% (23% among films), against a bar of 11% and 64% for predicting no change", "least_change_taken_as_resolved": "26%"}, "refractive index": {"bar": "missed, with an error in a change of 4.1% among films, against a bar of 3.5% and 19% for predicting no change", "least_change_taken_as_resolved": "7%"}, "dielectric constant κ": {"bar": "missed, with an error in a change of 37% (45% among films), against a bar of 15% and 90% for predicting no change", "least_change_taken_as_resolved": "57%"}, "Tauc gap": {"bar": "missed, with an error in a change of 23%, against a bar of 9% and 39% for predicting no change", "least_change_taken_as_resolved": "26%"}, "mean bond length": {"bar": "missed, with an error in a change of 2.7% among films, against a bar of 2% and 22% for predicting no change", "least_change_taken_as_resolved": "4%"}, "mean coordination number": {"bar": "missed, with an error in a change of 13% (15% among films), against a bar of 10% and 69% for predicting no change", "least_change_taken_as_resolved": "17%"}}}, "atoms_in_the_cell": {"Bi": 3, "Hf": 20, "O": 67, "Ta": 9}, "density_g_per_cm3": 9.163, "youngs_modulus_gpa": 147.468, "mean_coordination": 6.406, "mean_bond_length_angstrom": 2.109, "formation_energy_ev_per_atom": -3.355, "static_dielectric_constant": 20.281, "refractive_index": 2.162, "tauc_gap_ev": 4.759, "bulk_modulus_gpa": 132.856, "shear_modulus_gpa": 56.071, "electronic_dielectric_constant": 4.508, "hse06_gap_between_levels_at_gamma_ev": 4.806, "failures": [], "structure_from_the_learned_potential": {"cubic_cell_side_angstrom": 10.786, "positions_angstrom": {"Bi": [[6.29, 0.893, 5.242], [1.836, 7.332, 4.768], [1.529, 1.679, 3.137]], "Hf": [[9.449, 2.277, 5.282], [6.778, 8.419, 4.325], [8.543, 0.409, 9.927], [3.725, 2.468, 6.797], [5.534, 6.822, 7.942], [10.295, 4.989, 3.509], [4.285, 9.993, 2.593], [1.587, 0.568, 10.427], [10.168, 5.742, 7.014], [0.835, 8.564, 1.946], [8.385, 6.113, 9.814], [3.443, 8.243, 10.288], [7.034, 3.607, 7.875], [0.785, 10.505, 6.726], [0.018, 8.739, 9.46], [5.369, 1.183, 9.655], [5.123, 5.559, 0.157], [2.476, 5.137, 1.947], [0.049, 3.626, 0.13], [4.735, 2.647, 2.579]], "O": [[4.56, 9.662, 0.578], [7.469, 1.922, 9.042], [8.769, 6.95, 6.115], [5.872, 1.785, 0.683], [10.444, 8.904, 6.915], [1.355, 10.198, 8.628], [8.805, 6.057, 2.735], [3.407, 1.035, 9.745], [3.958, 5.828, 9.007], [5.951, 8.697, 2.361], [0.012, 3.005, 4.0], [10.399, 3.733, 6.456], [0.559, 4.341, 1.942], [3.54, 1.013, 2.206], [5.979, 0.858, 3.024], [6.306, 8.485, 6.546], [10.572, 0.454, 5.004], [6.44, 6.459, 4.331], [0.445, 2.098, 9.509], [2.832, 3.405, 3.07], [2.449, 3.622, 8.087], [10.563, 7.898, 0.45], [1.397, 6.162, 7.24], [10.625, 10.356, 2.276], [1.161, 6.628, 2.716], [6.456, 5.778, 1.549], [8.57, 4.089, 4.294], [1.902, 1.593, 6.722], [8.564, 4.851, 8.041], [8.285, 8.871, 3.13], [1.761, 7.392, 9.461], [0.094, 8.593, 4.058], [10.196, 1.353, 7.23], [5.911, 5.163, 6.8], [6.496, 5.129, 9.487], [5.456, 7.57, 10.23], [4.156, 8.568, 8.306], [0.199, 5.892, 5.088], [2.524, 9.582, 6.026], [8.879, 9.602, 8.698], [4.498, 1.968, 4.952], [7.75, 10.524, 0.994], [6.514, 10.264, 9.717], [4.238, 7.139, 6.133], [1.965, 9.454, 0.388], [8.978, 1.987, 0.65], [9.821, 7.071, 8.643], [7.365, 7.397, 8.395], [10.394, 10.565, 10.4], [1.093, 1.935, 1.084], [7.885, 7.748, 0.2], [5.509, 4.185, 3.916], [7.573, 2.532, 6.223], [3.473, 6.702, 0.851], [8.537, 1.126, 3.6], [7.036, 3.282, 2.288], [8.212, 9.635, 5.501], [4.75, 0.281, 7.064], [1.818, 4.774, 10.696], [0.226, 4.506, 8.809], [3.519, 4.229, 5.883], [4.251, 4.087, 1.157], [2.65, 8.997, 2.985], [5.033, 9.578, 4.612], [5.153, 2.703, 8.202], [3.473, 5.996, 3.728], [9.247, 4.76, 0.131]], "Ta": [[0.657, 2.793, 7.763], [9.635, 9.971, 3.812], [4.309, 9.304, 6.552], [7.625, 1.535, 1.878], [7.259, 5.082, 3.133], [8.442, 8.481, 7.123], [2.06, 5.513, 8.867], [6.543, 8.952, 0.49], [4.663, 5.441, 5.123]]}}, "structure_relaxed_by_dft": {"cubic_cell_side_angstrom": 10.772, "positions_angstrom": {"Bi": [[6.291, 0.905, 5.25], [1.826, 7.323, 4.781], [1.517, 1.668, 3.156]], "Hf": [[9.428, 2.287, 5.265], [6.78, 8.408, 4.324], [8.545, 0.405, 9.895], [3.707, 2.46, 6.797], [5.526, 6.831, 7.95], [10.287, 5.01, 3.479], [4.287, 9.982, 2.599], [1.585, 0.565, 10.425], [10.149, 5.736, 7.004], [0.835, 8.552, 1.952], [8.387, 6.099, 9.808], [3.44, 8.23, 10.273], [7.014, 3.627, 7.872], [0.775, 10.49, 6.718], [0.031, 8.72, 9.451], [5.369, 1.173, 9.599], [5.113, 5.546, 0.155], [2.476, 5.124, 1.945], [0.041, 3.609, 0.128], [4.717, 2.645, 2.604]], "O": [[4.555, 9.631, 0.589], [7.452, 1.911, 9.005], [8.738, 6.932, 6.101], [5.88, 1.751, 0.658], [10.447, 8.868, 6.907], [1.346, 10.194, 8.614], [8.786, 6.081, 2.744], [3.405, 1.018, 9.714], [3.961, 5.82, 8.997], [5.953, 8.691, 2.377], [0.018, 3.019, 3.997], [10.372, 3.728, 6.447], [0.564, 4.339, 1.926], [3.528, 1.009, 2.203], [5.962, 0.854, 3.021], [6.31, 8.51, 6.555], [10.55, 0.459, 5.0], [6.423, 6.451, 4.326], [0.44, 2.082, 9.502], [2.823, 3.404, 3.079], [2.441, 3.601, 8.08], [10.564, 7.863, 0.452], [1.398, 6.134, 7.22], [10.643, 10.363, 2.263], [1.15, 6.611, 2.728], [6.442, 5.788, 1.546], [8.561, 4.076, 4.265], [1.88, 1.593, 6.692], [8.565, 4.842, 8.042], [8.281, 8.847, 3.122], [1.765, 7.375, 9.441], [0.082, 8.587, 4.042], [10.164, 1.34, 7.233], [5.912, 5.175, 6.795], [6.495, 5.118, 9.478], [5.452, 7.554, 10.201], [4.143, 8.561, 8.302], [0.179, 5.891, 5.081], [2.526, 9.597, 6.016], [8.876, 9.581, 8.682], [4.469, 1.953, 4.94], [7.751, 10.501, 0.987], [6.51, 10.241, 9.701], [4.254, 7.154, 6.129], [1.954, 9.434, 0.373], [8.959, 1.986, 0.624], [9.821, 7.049, 8.638], [7.366, 7.375, 8.383], [10.383, 10.54, 10.393], [1.092, 1.938, 1.089], [7.892, 7.744, 0.19], [5.512, 4.17, 3.935], [7.564, 2.571, 6.208], [3.469, 6.684, 0.845], [8.519, 1.126, 3.58], [7.01, 3.286, 2.273], [8.207, 9.624, 5.481], [4.749, 0.298, 7.098], [1.828, 4.746, 10.677], [0.224, 4.494, 8.801], [3.528, 4.223, 5.888], [4.259, 4.074, 1.176], [2.653, 8.976, 2.974], [5.025, 9.573, 4.62], [5.136, 2.731, 8.195], [3.465, 5.988, 3.73], [9.219, 4.735, 0.153]], "Ta": [[0.642, 2.782, 7.754], [9.614, 9.98, 3.786], [4.304, 9.305, 6.547], [7.591, 1.535, 1.844], [7.246, 5.077, 3.125], [8.425, 8.468, 7.112], [2.063, 5.495, 8.859], [6.543, 8.936, 0.495], [4.669, 5.447, 5.127]]}}, "run_times": ["melt and quench on the learned potential PET-MAD-S 1.6 (with VASP's single points, to correct its pressure), 6 runs (99 atoms): 7,912 to 8,548 s each on 4 vCPUs (AMD EPYC).", "r²SCAN+rVV10 relaxation in VASP, 6 runs (99 atoms): 325 to 2,798 s each on 16 vCPUs (AMD EPYC, Intel Xeon).", "r²SCAN response to a field in VASP, 4 runs (99 atoms): 975 to 1,730 s each on 16 vCPUs (AMD EPYC, Intel Xeon).", "r²SCAN+rVV10 force constants in VASP, 4 runs (99 atoms): 461 to 665 s each on 16 vCPUs (AMD EPYC, Intel Xeon).", "r²SCAN+rVV10 elastic constants in VASP, 6 runs (99 atoms): 1,075 to 1,621 s each on 16 vCPUs (AMD EPYC, Intel Xeon).", "HSE06 levels in VASP, 4 runs (99 atoms): 165 to 356 s each on 16 vCPUs (AMD EPYC, Intel Xeon).", "r²SCAN optical spectrum in VASP, 4 runs (99 atoms): 544 to 1,034 s each on 16 vCPUs (AMD EPYC, Intel Xeon).", "r²SCAN response to a field in VASP (again, by damped steps, as the Born charges had missed their sum rule), 2 runs (99 atoms): 2,277 to 3,316 s each on 16 vCPUs (AMD EPYC, Intel Xeon)."]}